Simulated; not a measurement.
{"series": "A free film of monoclinic (P2₁/c) Hf0.5Zr0.5O2 with (111) faces, 5 layers of cations thick, at its crystal's own lattice, with n × (O added as a peroxide) on each face of the cell", "what_changes": "the number n", "about": "These values are gathered from the members' own records, and the series may have further members that aren't given here. A pair of members is compared in the methods that have both. The methods disagree on it if two put it in opposite orders, each by more than any stated margin, and it's otherwise too close to tell if one is within that margin. Signs are counted likewise. A percentage is null where the mean size is within the margin. Agreement between methods doesn't show that they're right.", "quantities": [{"quantity": "the mean surface energy of its two faces, against free O2 at 0 K, in J/m²", "methods_and_checks": ["Single points, in VASP unless another code is named, on r²SCAN+rVV10 structures that the learned potential PET-MAD searched, at 0 K with static nuclei. One-shot HSE06 is HSE06's energy and levels on r²SCAN+rVV10's orbitals, without self-consistency. It hasn't been checked against measurements. A search with twice the effort, from another seed, found a lower form, by over 0.02 J/m², in 3 of 34 films with an ending or moved ions that keep their phase. The largest gain was 0.09 J/m², or 8% of their mean surface energy. The records give the forms so found, but a film with no such start may have missed as much."], "members": [{"member": "n = 1", "r²SCAN+rVV10": 1.711, "r²SCAN": 1.515, "PBEsol": 1.397, "LDA": 1.53, "one-shot HSE06": 1.448}, {"member": "n = 4", "r²SCAN+rVV10": 2.128, "r²SCAN": 2.043, "PBEsol": 1.746, "LDA": 1.538, "one-shot HSE06": 2.126}], "agreement": {"margin": 0.02, "all methods": {"on_each_member's_sign": {"agree": 2, "disagree": 0}, "on_each_pair's_order": {"agree": 0, "disagree": 0, "too_close_to_tell": 1}}, "r²SCAN against r²SCAN+rVV10": {"on_each_member's_sign": {"agree": 2, "disagree": 0}, "on_each_pair's_order": {"agree": 1, "disagree": 0}, "mean_difference": -0.141, "mean_absolute_difference_as_percent_of_the_mean_size": 7.3, "mean_absolute_difference_in_changes_between_members_as_percent_of_their_mean_size": 26.6}, "PBEsol against r²SCAN+rVV10": {"on_each_member's_sign": {"agree": 2, "disagree": 0}, "on_each_pair's_order": {"agree": 1, "disagree": 0}, "mean_difference": -0.348, "mean_absolute_difference_as_percent_of_the_mean_size": 18.1, "mean_absolute_difference_in_changes_between_members_as_percent_of_their_mean_size": 16.3}, "LDA against r²SCAN+rVV10": {"on_each_member's_sign": {"agree": 2, "disagree": 0}, "on_each_pair's_order": {"agree": 0, "disagree": 0, "too_close_to_tell": 1}, "mean_difference": -0.386, "mean_absolute_difference_as_percent_of_the_mean_size": 20.1, "mean_absolute_difference_in_changes_between_members_as_percent_of_their_mean_size": 98.1}, "one-shot HSE06 against r²SCAN+rVV10": {"on_each_member's_sign": {"agree": 2, "disagree": 0}, "on_each_pair's_order": {"agree": 1, "disagree": 0}, "mean_difference": -0.133, "mean_absolute_difference_as_percent_of_the_mean_size": 6.9, "mean_absolute_difference_in_changes_between_members_as_percent_of_their_mean_size": 62.6}}}, {"quantity": "the film's energy over the compound's usual crystal, against free O2 at 0 K, in meV per cation", "methods_and_checks": ["Single points, in VASP unless another code is named, on r²SCAN+rVV10 structures that the learned potential PET-MAD searched, at 0 K with static nuclei. One-shot HSE06 is HSE06's energy and levels on r²SCAN+rVV10's orbitals, without self-consistency. It hasn't been checked against measurements. A search with twice the effort, from another seed, found a lower form, by over 0.02 J/m², in 3 of 34 films with an ending or moved ions that keep their phase. The largest gain was 0.09 J/m², or 8% of their mean surface energy. The records give the forms so found, but a film with no such start may have missed as much."], "members": [{"member": "n = 1", "r²SCAN+rVV10": 523.1, "r²SCAN": 463.1, "PBEsol": 427.1, "LDA": 467.8, "one-shot HSE06": 442.6}, {"member": "n = 4", "r²SCAN+rVV10": 650.6, "r²SCAN": 624.6, "PBEsol": 533.8, "LDA": 470.3, "one-shot HSE06": 650.2}], "agreement": {"margin": 3.0, "all methods": {"on_each_member's_sign": {"agree": 2, "disagree": 0}, "on_each_pair's_order": {"agree": 0, "disagree": 0, "too_close_to_tell": 1}}, "r²SCAN against r²SCAN+rVV10": {"on_each_member's_sign": {"agree": 2, "disagree": 0}, "on_each_pair's_order": {"agree": 1, "disagree": 0}, "mean_difference": -43.0, "mean_absolute_difference_as_percent_of_the_mean_size": 7.3, "mean_absolute_difference_in_changes_between_members_as_percent_of_their_mean_size": 26.7}, "PBEsol against r²SCAN+rVV10": {"on_each_member's_sign": {"agree": 2, "disagree": 0}, "on_each_pair's_order": {"agree": 1, "disagree": 0}, "mean_difference": -106.0, "mean_absolute_difference_as_percent_of_the_mean_size": 18.1, "mean_absolute_difference_in_changes_between_members_as_percent_of_their_mean_size": 16.3}, "LDA against r²SCAN+rVV10": {"on_each_member's_sign": {"agree": 2, "disagree": 0}, "on_each_pair's_order": {"agree": 0, "disagree": 0, "too_close_to_tell": 1}, "mean_difference": -118.0, "mean_absolute_difference_as_percent_of_the_mean_size": 20.1, "mean_absolute_difference_in_changes_between_members_as_percent_of_their_mean_size": 98.0}, "one-shot HSE06 against r²SCAN+rVV10": {"on_each_member's_sign": {"agree": 2, "disagree": 0}, "on_each_pair's_order": {"agree": 1, "disagree": 0}, "mean_difference": -40.4, "mean_absolute_difference_as_percent_of_the_mean_size": 6.9, "mean_absolute_difference_in_changes_between_members_as_percent_of_their_mean_size": 62.8}}}, {"quantity": "the film's gap, in eV", "methods_and_checks": ["Single points, in VASP unless another code is named, on r²SCAN+rVV10 structures that the learned potential PET-MAD searched, at 0 K with static nuclei. One-shot HSE06 is HSE06's energy and levels on r²SCAN+rVV10's orbitals, without self-consistency. The crystals' ionisation energies in HSE06, one-shot or self-consistent, against 9 from photoemission on oxides and GaN: 7% off on average (our mark is 10%), and 3 are too large in size; the changes between them are 71% off (mark 50%), and 24 of 27 go the right way. This missed our marks. A search with twice the effort, from another seed, found a lower form, by over 0.02 J/m², in 3 of 34 films with an ending or moved ions that keep their phase. The largest gain was 0.09 J/m², or 8% of their mean surface energy. The records give the forms so found, but a film with no such start may have missed as much. One-shot gaps are wider than self-consistent ones by 10% in TiO2, 32% in CeO2, and within 5% of them in our other compounds that had both."], "members": [{"member": "n = 1", "r²SCAN+rVV10": 3.49, "one-shot HSE06": 4.84}, {"member": "n = 4", "r²SCAN+rVV10": 3.67, "one-shot HSE06": 5.14}], "agreement": {"margin": 0.05, "one-shot HSE06 against r²SCAN+rVV10": {"on_each_member's_sign": {"agree": 2, "disagree": 0}, "on_each_pair's_order": {"agree": 1, "disagree": 0}, "mean_difference": 1.41, "mean_absolute_difference_as_percent_of_the_mean_size": 39.4, "mean_absolute_difference_in_changes_between_members_as_percent_of_their_mean_size": 66.7}}}, {"quantity": "the crystal's ionisation energy through the film's faces, as their mean, in eV", "methods_and_checks": ["Single points, in VASP unless another code is named, on r²SCAN+rVV10 structures that the learned potential PET-MAD searched, at 0 K with static nuclei. One-shot HSE06 is HSE06's energy and levels on r²SCAN+rVV10's orbitals, without self-consistency. The crystals' ionisation energies in HSE06, one-shot or self-consistent, against 9 from photoemission on oxides and GaN: 7% off on average (our mark is 10%), and 3 are too large in size; the changes between them are 71% off (mark 50%), and 24 of 27 go the right way. This missed our marks. A search with twice the effort, from another seed, found a lower form, by over 0.02 J/m², in 3 of 34 films with an ending or moved ions that keep their phase. The largest gain was 0.09 J/m², or 8% of their mean surface energy. The records give the forms so found, but a film with no such start may have missed as much. One-shot gaps are wider than self-consistent ones by 10% in TiO2, 32% in CeO2, and within 5% of them in our other compounds that had both."], "members": [{"member": "n = 1", "r²SCAN+rVV10": 7.52, "one-shot HSE06": 8.25}, {"member": "n = 4", "r²SCAN+rVV10": 7.84, "one-shot HSE06": 8.57}], "agreement": {"margin": 0.05, "one-shot HSE06 against r²SCAN+rVV10": {"on_each_member's_sign": {"agree": 2, "disagree": 0}, "on_each_pair's_order": {"agree": 1, "disagree": 0}, "mean_difference": 0.73, "mean_absolute_difference_as_percent_of_the_mean_size": 9.5, "mean_absolute_difference_in_changes_between_members_as_percent_of_their_mean_size": 0.0}}}, {"quantity": "the energy of the change from the bare film, against free O2 at 0 K, in eV for each (O added as a peroxide)", "methods_and_checks": ["Single points, in VASP unless another code is named, on r²SCAN+rVV10 structures that the learned potential PET-MAD searched, at 0 K with static nuclei. One-shot HSE06 is HSE06's energy and levels on r²SCAN+rVV10's orbitals, without self-consistency. It hasn't been checked against measurements. A search with twice the effort, from another seed, found a lower form, by over 0.02 J/m², in 3 of 34 films with an ending or moved ions that keep their phase. The largest gain was 0.09 J/m², or 8% of their mean surface energy. The records give the forms so found, but a film with no such start may have missed as much."], "members": [{"member": "n = 1", "r²SCAN+rVV10": 0.206, "r²SCAN": 0.319, "PBEsol": 0.175, "LDA": -0.148, "one-shot HSE06": 0.47}, {"member": "n = 4", "r²SCAN+rVV10": 0.37, "r²SCAN": 0.483, "PBEsol": 0.311, "LDA": -0.031, "one-shot HSE06": 0.636}], "agreement": {"margin": 0.03, "all methods": {"on_each_member's_sign": {"agree": 0, "disagree": 2}, "on_each_pair's_order": {"agree": 1, "disagree": 0}}, "r²SCAN against r²SCAN+rVV10": {"on_each_member's_sign": {"agree": 2, "disagree": 0}, "on_each_pair's_order": {"agree": 1, "disagree": 0}, "mean_difference": 0.113, "mean_absolute_difference_as_percent_of_the_mean_size": 39.2, "mean_absolute_difference_in_changes_between_members_as_percent_of_their_mean_size": 0.0}, "PBEsol against r²SCAN+rVV10": {"on_each_member's_sign": {"agree": 2, "disagree": 0}, "on_each_pair's_order": {"agree": 1, "disagree": 0}, "mean_difference": -0.045, "mean_absolute_difference_as_percent_of_the_mean_size": 15.6, "mean_absolute_difference_in_changes_between_members_as_percent_of_their_mean_size": 17.1}, "LDA against r²SCAN+rVV10": {"on_each_member's_sign": {"agree": 0, "disagree": 2}, "on_each_pair's_order": {"agree": 1, "disagree": 0}, "mean_difference": -0.378, "mean_absolute_difference_as_percent_of_the_mean_size": 131.1, "mean_absolute_difference_in_changes_between_members_as_percent_of_their_mean_size": 28.7}, "one-shot HSE06 against r²SCAN+rVV10": {"on_each_member's_sign": {"agree": 2, "disagree": 0}, "on_each_pair's_order": {"agree": 1, "disagree": 0}, "mean_difference": 0.265, "mean_absolute_difference_as_percent_of_the_mean_size": 92.0, "mean_absolute_difference_in_changes_between_members_as_percent_of_their_mean_size": 1.2}}}, {"quantity": "the mean surface stress, in N/m", "methods_and_checks": ["Single points, in VASP unless another code is named, on r²SCAN+rVV10 structures that the learned potential PET-MAD searched, at 0 K with static nuclei. One-shot HSE06 is HSE06's energy and levels on r²SCAN+rVV10's orbitals, without self-consistency. It hasn't been checked against measurements. A search with twice the effort, from another seed, found a lower form, by over 0.02 J/m², in 3 of 34 films with an ending or moved ions that keep their phase. The largest gain was 0.09 J/m², or 8% of their mean surface energy. The records give the forms so found, but a film with no such start may have missed as much."], "members": [{"member": "n = 1", "r²SCAN+rVV10": 2.99}, {"member": "n = 4", "r²SCAN+rVV10": -0.47}]}]}